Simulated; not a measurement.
{"formula": "GaSb", "space_group": "F-43m", "property": "point defect", "of": {"defect": "Ga on Sb's site"}, "method": {"name": "r²SCAN+rVV10 supercell at one k-point, searched from several starting structures in PBEsol, corrected for its size, and set against HSE06's band edges, with the energies of the states that are stable or nearly so from a larger supercell of 128 atoms", "program": "VASP 6.6.1, with our DFT code for the band edges and the permittivity, and pydefect 0.10.1 for the correction", "known_error": "This sort of defect wasn't checked systematically, but donors' levels deeper than 0.1 eV were 0.4 eV from measured ones on average, and anion vacancies' 0.6 eV; formation energies were 0.5 eV off for Schottky and Frenkel pairs, nearly all in halides, and a like calculation of neutral oxygen vacancies was 0.8 eV off; those tests had no larger supercell."}, "notes": ["The remaining notes are on the crystal's structure and ground state.", "Without spin–orbit coupling, a narrow gap in r²SCAN+rVV10 of a compound of Sb, Te, Hg or Tl can be too wide as well as too narrow.", "With spin–orbit coupling a gap in r²SCAN+rVV10 is usually too narrow, so it needn't be nearer the real one than the gap without."], "caution": "Some of these results are doubtful; see the notes after them.", "structure": {"cell": {"a": 6.104}, "sites": [["Ga", "4a", 0, 0, 0], ["Sb", "4c", 0.25, 0.25, 0.25]], "relaxed_in": "r²SCAN+rVV10", "starting_structure": "a calculated one from the Materials Project"}, "values": {"host_band_gap_eV": 0.87, "stable_charges": [0, -1, -2], "further_charges_may_be_stable": true, "transition_levels": [{"charges": "0/-1", "above_valence_band_eV": 0.12, "below_conduction_band_eV": 0.75, "kind": "probably a shallow acceptor"}, {"charges": "-1/-2", "above_valence_band_eV": 0.27, "below_conduction_band_eV": 0.61}], "formation_energy_with_fermi_level_at_valence_band_top_eV": {"0": 1.03, "-1": 1.16, "-2": 1.42}, "formation_energy_with_fermi_level_in_mid_gap_eV": 0.55, "growth_for_these_energies": {"favours_the_defect": "most", "chemical_potentials_from_elements_at_0_K_eV": {"Ga": 0.0, "Sb": -0.41}, "in_equilibrium_with": ["elemental Ga"]}, "opposite_growth": {"chemical_potentials_from_elements_at_0_K_eV": {"Ga": -0.41, "Sb": 0.0}, "in_equilibrium_with": ["elemental Sb"], "adds_to_formation_energy_eV": 0.82}, "unpaired_electrons": {"0": 0, "-1": 1, "-2": 0}}, "ground_state": {"method": "r²SCAN+rVV10", "program": "our DFT code", "energy_above_hull_meV_per_atom": 0, "magnetic_order": "none"}, "notes_on_the_results": {"notes": ["Charges from 0 to −2 were calculated, in a supercell of 54 atoms whose images lie 12.9 Å apart. There, at one mean-value k-point, away from Γ, VASP relaxed seven defect structures with PBEsol, and then, with r²SCAN+rVV10, the best at each charge that the defect held. A relaxation stops, often at its first step in the second functional, once it is predicted to gain under 4 meV more in the first or 8 meV in the second, and that gain is counted. One that runs out of steps may have up to 50 meV left. The size correction (after Kumagai and Oba) uses a static permittivity of 16.2. Across a direct gap of only 0.52 eV that permittivity may be too large, and so the correction too small.", "Aligned by the mean electrostatic potential, HSE06's valence-band top lies 0.14 eV below r²SCAN+rVV10's, and its conduction-band bottom 0.23 eV above r²SCAN+rVV10's, whose gap is 0.50 eV with the supercell's settings. These values leave out spin–orbit coupling, which narrows the ground state's gap by 0.22 eV. Unless it is said below, a deep level stays put while those edges move, so its depth changes by that edge's shift.", "With r²SCAN+rVV10, VASP also relaxed the states that are stable or nearly so in a larger supercell, of 128 atoms whose images lie 17.3 Å apart, and corrected them likewise. That changed their energies by +0.12 eV at 0, +0.08 eV at −1 and +0.02 eV at −2. The results include those changes, while the structures, the relaxation that follows a capture and any other state's energy are the first cell's. Counting from the valence-band top, the first cell alone gave (0/−1) at 0.16 eV; (−1/−2) at 0.33 eV.", "At a charge of 0 and −1 the hole has a wide orbital made of the band's own states, so that hole's energy is counted from the valence-band top, and moves with it from r²SCAN to HSE06.", "At a charge of −2, it has 4 Ga at 2.41 Å, where Sb had 4 Ga at 2.64 Å. At a charge of −1, with one unpaired electron and 36% of the atoms' spin on three Ga and two Sb, it has 4 Ga at 2.41 to 2.44 Å, where Sb had 4 Ga at 2.64 Å. At a charge of 0, it has 4 Ga at 2.40 to 2.49 Å, where Sb had 4 Ga at 2.64 Å.", "The following capture's numbers are only for information, and aren't settled, since a carrier has a wide orbital, which so small a cell confines. At a charge of −1 the defect can capture an electron from the conduction-band bottom, which frees 0.61 eV. The atoms then move, by 0.9 amu^½ Å in mass-weighted distance, and give 0.07 eV to phonons, so the emission peaks at 0.54 eV. Of that relaxation, 0.02 eV is the correction for the cell's size, mostly for the ions' polarisation beyond it. The motion and its forces are only those within the cell. They relax too little within the cell for the phonons' energy to be told from noise, but by a classical estimate the band is 0.14 eV wide at half its height at 300 K. As it came, that energy is 27 meV, for a Huang–Rhys factor of 2.5, which is only for information. The two states' parabolas cross 1.1 eV up, which is the classical barrier to capture without light. Any error in HSE06's gap passes into these energies.", "No run was made at a positive charge, since the search stops where PBEsol shows no level of the defect's own for more holes, so such a state isn't ruled out.", "With the Fermi level less than 0.16 eV below the conduction-band bottom its energy is below zero, so it would form until it had pushed the Fermi level back.", "The level (0/−1) is probably shallow, since nearly all of its depth is the correction for the cell's size. The charge −1 is stable by only 0.07 eV, which is within this method's error, so it may not be stable at all. Only the nearest neighbours are listed, so longer bonds may be left out."]}, "run_times": {"this_property": ["Our DFT code, r²SCAN single point, 2 runs (2 atoms): 3 s (6×6×6 k-mesh) and 4 s (9×9×9 k-mesh) on 4 vCPUs (AMD EPYC).", "Our DFT code, r²SCAN single point with band energies, 3 runs (2 atoms, 7×7×7 k-mesh): from 3 s (bands at 9 k-points) to 5 s (bands at 83 k-points) on 4 vCPUs (AMD EPYC), summing to 12 s.", "Our DFT code, HSE06 single point with band energies (2 atoms, 7×7×7 k-mesh, bands at 3 k-points): 19 s on 16 vCPUs (AMD EPYC).", "Our DFT code, r²SCAN DFPT Γ-point phonons, permittivity and Born charges with their ground state (2 atoms, 9×9×9 k-mesh, 9×9×9 k-mesh for the density and further k-points of its own for the field's response): 13 s on 4 vCPUs (AMD EPYC).", "pydefect, finite-size charge corrections, 9 runs: 2 s each on 4 vCPUs, summing to 18 s.", "Its runs, timed or not, include those on the perfect crystal, and any on an element, but not those behind its hull of competing phases."]}}